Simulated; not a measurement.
{"formula": "La8Co2Ag3", "space_group": "C2/m", "property": "Bader charges", "method": {"name": "r²SCAN, with Bader's analysis of the density", "program": "our DFT code", "known_error": "In our tests on over 100 crystals, our DFT code's and VASP's mean charges of an element differed by 0.01 e in the median, and by about 0.3 e at most, in perchlorates, where our DFT code's match a calculation with all the electrons."}, "notes": ["Sites are numbered by element in the order of the structure's list, and are given only where an element's atoms differ by 0.05 e or more.", "A Bader charge is not an oxidation state: in a salt it's usually smaller, and in an alloy it also counts how the atoms share the space.", "Our own script averages the atoms' charges, and gives any maximum of the density on a bond between two like atoms of a non-metal or metalloid to those atoms.", "The remaining notes are on the crystal's structure and ground state.", "r²SCAN puts the magnetic metals Cr, Fe and Co too low in energy beside many of their compounds, so one that has been made can seem unstable, most of all where that element is among its competing phases."], "caution": "Some of these results are doubtful; see the notes after them.", "structure": {"cell": {"a": 15.589, "b": 7.454, "c": 6.735, "beta": 99.35}, "sites": [["La", "4i", 0.1887, 0, 0.3879], ["La", "4i", 0.4149, 0, 0.7078], ["La", "8j", 0.1453, 0.2437, 0.8665], ["Co", "4i", 0.2709, 0, 0.8243], ["Ag", "2a", 0, 0, 0], ["Ag", "4h", 0, 0.1787, 0.5]], "relaxed_in": "r²SCAN", "starting_structure": "a calculated one from the Alexandria database"}, "values": {"mean_charges_e": null}, "ground_state": {"method": "r²SCAN", "program": "our DFT code", "energy_above_hull_meV_per_atom": 98, "magnetic_order": "ferromagnetic"}, "notes_on_the_results": {"notes": ["A run for this analysis departs from the ground state's: a moment differs by 0.36 μB. So one of the two isn't converged, or they are in different states. For that reason its figures, which follow, don't count as the crystal's values.", "Bader charges, in e, as each element's mean: La +0.87, Co −1.80 and Ag −1.12.", "Where an element's atoms differ, their charges by site are: La1 +0.98, La2 +0.82, La3 +0.84, Ag1 −1.18 and Ag2 −1.09.", "The atoms' regions have mean volumes, in Å³, of: La 29.7, Co 27.2 and Ag 31.3.", "The remaining notes are on the crystal's structure and ground state.", "DFT often gives a metal weak moments that the real one lacks, so this one's may not be real."]}, "run_times": {"this_property": ["Our DFT code, r²SCAN single point with Bader charges, 2 runs (13 atoms, 256 k-points, spin-polarised): 2.2 to 3.2 min each on 16 vCPUs (AMD EPYC)."]}}